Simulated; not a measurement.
{"formula": "Sr2Ge", "space_group": "Fm-3m", "property": "elastic stiffness", "method": {"name": "r²SCAN, from the stresses under strains of about 1% with the atoms relaxed, at 0 K", "program": "dft", "known_error": "In our tests of r²SCAN on semiconductors and insulators without moments, the bulk modulus was typically 6% from the measured one (167 crystals), and the shear modulus 4%, mostly too high (57)."}, "notes": ["The constants are the independent ones, in Voigt's notation.", "The first three moduli are a polycrystal's, as Hill's means of Reuss's and Voigt's bounds, and they give the sound speeds and the Debye temperature. The hydrostatic bulk modulus is a single crystal's, in the limit of zero pressure. The minimum conductivity is Cahill's estimate of what vibrations alone would carry in the same solid fully disordered, at high temperature, and isn't the crystal's.", "An elastically stable crystal can still have unstable vibrations."], "values": {"bulk_modulus_GPa": 30.1, "shear_modulus_GPa": 19.4, "young_modulus_GPa": 47.9, "poisson_ratio": 0.23, "elastically_stable": true, "elastic_constants_GPa": {"C11": 69.0, "C12": 10.6, "C44": 14.7}, "density_g_per_cm3": 3.68, "hydrostatic_bulk_modulus_GPa": 30.1, "bulk_modulus_bounds_GPa": [30.1, 30.1], "shear_modulus_bounds_GPa": [18.3, 20.5], "universal_anisotropy_index": 0.6, "bulk_over_shear_modulus": 1.55, "young_moduli_along_x_y_z_GPa": [66.2, 66.2, 66.2], "linear_compressibilities_along_x_y_z_per_TPa": [11.1, 11.1, 11.1], "longitudinal_sound_speed_km_per_s": 3.9, "transverse_sound_speed_km_per_s": 2.3, "mean_sound_speed_km_per_s": 2.54, "debye_temperature_K": 227, "minimum_lattice_thermal_conductivity_W_per_m_K": 0.42}, "structure": {"cell": {"a": 7.646}, "sites": [["Sr", "8c", 0.25, 0.25, 0.25], ["Ge", "4a", 0, 0, 0]], "relaxed_in": "r²SCAN", "starting_structure": "a calculated one from the Alexandria database"}, "ground_state": {"method": "r²SCAN", "program": "dft", "energy_above_hull_meV_per_atom": 7, "magnetic_order": "none"}, "notes_on_the_results": {"notes": ["The remaining notes are on the crystal's structure and ground state.", "The crystal lies 7 meV per atom above another structure of this formula, a measured one (COD 1520914) in space group Pnma.", "At its size, the gap in r²SCAN is typically 20 to 40% too narrow, by our tests, and can be under half the real one."]}, "run_times": {"this_property": ["r²SCAN relaxation in a fixed cell for the elastic constants, 2 runs (3 atoms, 8×8×8 k-mesh, 2 steps): 13 s each on 4 vCPUs (AMD EPYC)."]}}